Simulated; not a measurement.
{"formula": "YAuGa6", "space_group": "P4/mmm", "property": "relaxed structure and formation energy", "method": {"name": "r²SCAN", "program": "dft", "known_error": "On alloys and other crystals with few anions or none in our tests, it missed measured formation enthalpies by 0.05 eV per atom and volumes by 1.5% on average. Its competing phases and elements may have used any of our builds. Put on one zero, their energies agreed within 0.13 meV per atom in nine of ten, but about one magnetic run in fifty ended in another state."}, "notes": ["A learned potential took the relaxation's first steps, and DFT finished it. No distortion of lower symmetry was looked for, except any that an order of spins or orbitals brings, so the crystal may be unstable against one.", "The values with spin–orbit coupling rest on a further run, with no atom moved. All the others leave it out.", "The hull is built from a list of measured and predicted phases of these elements, in the same method. Most of those were relaxed by a learned potential and then loosely by DFT, which in a few left the potential's cell as it was.", "In our tests the cohesive energies of 22 transition metals missed by 0.4 eV per atom on average, and a compound carries its elements' errors in proportion.", "The states at the Fermi level are averaged over about 0.1 eV.", "A label such as Ga1 counts that element's sites, in the structure's order.", "The formation energy is relative to hcp Y (ferromagnetic in r²SCAN, unlike the real metal; the moments lower that metal by about 40 meV per Y atom), fcc Au and α-Ga.", "Our list of phases has no other structure of this formula, so none was compared."], "values": {"formation_energy_eV_per_atom": -0.337, "energy_above_hull_meV_per_atom": 48, "cohesive_energy_eV_per_atom": 3.41, "band_gap_eV": 0.0, "states_at_fermi_level_per_eV_per_atom": 0.19, "unenhanced_sommerfeld_coefficient_mJ_per_K2_per_mol_of_atoms": 0.44, "density_g_per_cm3": 7.65, "volume_Å3_per_atom": 19.11, "magnetic_order": "none", "formation_energy_with_spin_orbit_eV_per_atom": -0.347, "band_gap_with_spin_orbit_eV": 0.0, "states_at_fermi_level_with_spin_orbit_per_eV_per_atom": 0.19, "dimensions_of_bonding": 3, "is_polar": false, "nearest_neighbours_Å": {"Ga–Ga": 2.38, "Au–Ga": 2.63, "Y–Ga": 3.32}, "neighbours": {"Y": "16 Ga (8 at 3.32 and 8 at 3.37 Å)", "Au": "8 Ga at 2.63 Å [cube]", "Ga1": "5 Ga (1 at 2.38 and 4 at 2.56 Å) and 4 Y at 3.37 Å", "Ga2": "7 Ga (2 at 2.56, 1 at 2.77 and 4 at 3.16 Å), 2 Au at 2.63 Å and 2 Y at 3.32 Å"}, "shortest_distances_of_other_pairs_Å": {"Y–Au": 3.84}, "lowest_mixture_of_other_formulas": [{"formula": "YGa6", "space_group": "P4/nbm", "share_of_atoms": 0.525, "formation_energy_eV_per_atom": -0.345, "structure_is_from": "the Materials Project"}, {"formula": "YAuGa3", "space_group": "I4mm", "share_of_atoms": 0.25, "formation_energy_eV_per_atom": -0.614, "structure_is_by_analogy": true}, {"formula": "AuGa2", "space_group": "Fm-3m", "share_of_atoms": 0.225, "formation_energy_eV_per_atom": -0.225, "structure_is_from": "the Materials Project"}], "energy_above_that_mixture_meV_per_atom": 48}, "structure": {"cell": {"a": 4.463, "c": 7.675}, "sites": [["Y", "1a", 0, 0, 0], ["Au", "1b", 0, 0, 0.5], ["Ga", "2h", 0.5, 0.5, 0.1551], ["Ga", "4i", 0, 0.5, 0.3195]], "relaxed_in": "r²SCAN", "before_relaxation": {"source": "a calculated one from the Alexandria database", "space_group": "P4/mmm", "cell": {"a": 4.479, "c": 7.873}, "sites": [["Y", "1a", 0, 0, 0], ["Au", "1b", 0, 0, 0.5], ["Ga", "2h", 0.5, 0.5, 0.1529], ["Ga", "4i", 0, 0.5, 0.3189]]}}, "notes_on_the_results": {"notes": ["No moments survive from a start with parallel spins.", "Its electrons could fill whole bands, but these overlap the next by at least 1.15 eV."]}, "run_times": {"relaxation_and_ground_state": ["The learned potential PET-MAD, first guess at the structure, which DFT may not use (8 atoms): 11 s on 4 vCPUs (AMD EPYC).", "r²SCAN single point, 4 runs (8 atoms): from 6 s (192 k-points, light settings) to 14 s (576 k-points) on 4 vCPUs (AMD EPYC), summing to 36 s.", "r²SCAN relaxation (8 atoms, 294 k-points, 6 steps): 19 s on 4 vCPUs (AMD EPYC).", "r²SCAN relaxation (8 atoms, 576 k-points, 5 steps): 11 s on 16 vCPUs (AMD EPYC).", "r²SCAN single point with band energies (8 atoms, 294 k-points, bands at 160 k-points): 20 s on 4 vCPUs (AMD EPYC).", "r²SCAN single point with density of states (8 atoms, 128 k-points, 1,024-point k-mesh for the density of states): 18 s on 4 vCPUs (AMD EPYC).", "r²SCAN+SOC single point with density of states (8 atoms, 128 k-points, 1,024-point k-mesh for the density of states): 16 s on 16 vCPUs (AMD EPYC).", "Together these used 14 vCPU-minutes."]}}